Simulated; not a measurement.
{"formula": "Tl2SrNpSe4", "space_group": "P2/m", "property": "Mössbauer parameters", "of": {"nucleus": "237Np"}, "method": {"name": "r²SCAN+rVV10", "program": "dft", "known_error": "In our tests its isomer shifts missed 6 measured ones by 6 mm/s on average, of a range of 92."}, "notes": ["The parameters are for atoms at rest. They are calculated with harder PAW data than usual. Velocities are for the γ ray of 59.54 keV. The coupling is eQVzz, for the ground level's tabulated quadrupole moment Q of +3886 mb (Stone, IAEA, INDC(NDS)-0833, 2021).", "The isomer shift is against NpAl₂, from the density at the nucleus by a straight line that is fitted to the measured shifts of 6 sites. So few sites, of which only one is in a metal, make the known error itself unsure. The one of Np(VI) was missed by 16 mm/s when it was left out of the fit. We haven't compared this nucleus's calculated couplings with measured ones.", "Spin–orbit coupling is left out, which can move the gradients at and beside Tl and Np. In our tests it moved some heavy elements' by next to nothing, and Bi's in Bi₂Se₃ by over half.", "The gradients are those of the magnetic state, whose order, uneven filling of the orbitals or slight distortion can give a site a gradient or an asymmetry that the structure's symmetry forbids.", "The remaining notes are on the crystal's structure and ground state.", "A partly filled 5f shell has several states in r²SCAN, and a calculation can end in one that is up to 0.1 eV per atom above the lowest, with another gap and another ranking of the magnetic orders.", "The ground state's moments on neptunium are the spins alone, without the orbital moments that spin–orbit coupling brings. The real moments on neptunium, and their order, may be quite different, or they may vanish.", "r²SCAN puts the filled 5f levels of neptunium too high and the empty ones too low, so the real gap may be much wider than r²SCAN's.", "r²SCAN+rVV10 can choose the wrong magnetic order, or give one to a crystal that really has none."], "caution": "The crystal's structure or ground state is in some doubt; see the notes after the results.", "structure": {"cell": {"a": 7.461, "b": 4.293, "c": 7.994, "beta": 107.8}, "sites": [["Tl", "1a", 0, 0, 0], ["Tl", "1e", 0.5, 0.5, 0], ["Sr", "1f", 0, 0.5, 0.5], ["Np", "1g", 0.5, 0, 0.5], ["Se", "2m", 0.265, 0, 0.713], ["Se", "2n", 0.2831, 0.5, 0.291]], "relaxed_in": "r²SCAN+rVV10", "starting_structure": "a calculated one from the Alexandria database"}, "values": {"sites": {"Np": {"isomer_shift_mm_per_s": 1, "quadrupole_coupling_mm_per_s": null}}}, "ground_state": {"method": "r²SCAN+rVV10", "program": "dft", "energy_above_hull_meV_per_atom": 26, "magnetic_order": "antiferromagnetic"}, "notes_on_the_results": {"notes": ["At Np the calculation gives a quadrupole coupling eQVzz of +18.09 mm/s, from Vzz = +9.25 at 86° to its shortest bond (to Se) and η = 0.58, with Vzz in 10²¹ V/m².", "No quadrupole coupling is given as a value, since the f shell may be partly filled, and this calculation can't be relied on for which of its orbitals are filled.", "No hyperfine field is given, since at Np it usually comes mostly from the 5f electrons' orbital moment, which needs spin–orbit coupling.", "The remaining notes are on the crystal's structure and ground state.", "In rougher runs, whose k-points may differ, another magnetic order lies only 0.9 meV per Np above the one that is given, and has a gap in r²SCAN+rVV10 that is about 0.3 eV wider."]}, "run_times": {"this_property": ["r²SCAN+rVV10 single point with electric field gradients (16 atoms, 80 k-points, spin-polarised, 800 eV cutoff): 8.1 min on 16 vCPUs (Intel Xeon)."]}}